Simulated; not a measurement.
{"formula": "BiSc3(BO3)4", "space_group": "R32", "property": "Bader charges", "method": {"name": "r²SCAN, with Bader's analysis of the density", "program": "our DFT code", "known_error": "In our tests on over 100 crystals, our DFT code's and VASP's mean charges of an element differed by 0.01 e in the median, and by about 0.3 e at most, in perchlorates, where our DFT code's match a calculation with all the electrons."}, "notes": ["A Bader charge is not an oxidation state: in a salt it's usually smaller, and in an alloy it also counts how the atoms share the space.", "Our own script averages the atoms' charges, and gives any maximum of the density on a bond between two like atoms of a non-metal or metalloid to those atoms.", "The values leave out spin–orbit coupling.", "The remaining notes are on the crystal's structure and ground state.", "With spin–orbit coupling a gap in r²SCAN is usually too narrow, so it needn't be nearer the real one than the gap without."], "values": {"mean_charges_e": {"Bi": 2.07, "Sc": 2.18, "B": 2.42, "O": -1.53}, "mean_basin_volumes_Å3": {"Bi": 17.8, "Sc": 8.4, "B": 1.5, "O": 14.2}}, "structure": {"cell": {"a": 9.813, "c": 7.91}, "sites": [["Bi", "3a", 0, 0, 0], ["Sc", "9d", 0.5478, 0, 0], ["B", "3b", 0, 0, 0.5], ["B", "9e", 0.4525, 0, 0.5], ["O", "9e", 0.5921, 0, 0.5], ["O", "9e", 0.8597, 0, 0.5], ["O", "18f", 0.019, 0.2108, 0.179]], "relaxed_in": "r²SCAN", "starting_structure": "a calculated one from the Alexandria database"}, "ground_state": {"method": "r²SCAN", "program": "our DFT code", "energy_above_hull_meV_per_atom": 0, "magnetic_order": "none"}, "notes_on_the_results": {"notes": ["The remaining notes are on the crystal's structure and ground state.", "Without spin–orbit coupling, a wide gap in r²SCAN of an oxide of Bi is typically within about 10% of the measured edge of absorption."]}, "run_times": {"this_property": ["Our DFT code, r²SCAN single point with Bader charges (20 atoms, 176 k-points): 30 s on 4 vCPUs (AMD EPYC)."]}}